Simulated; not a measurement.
{"formula": "PdN4H12I8", "space_group": "P2_1/m", "property": "relaxed structure and formation energy", "method": {"name": "r²SCAN+rVV10", "program": "dft", "known_error": "On molecular and organic crystals with hydrogen in our tests, none with a Hubbard U, it put 14 formation energies 0.1 eV per atom below their measured enthalpies, and made volumes 5% too small, on average. Its competing phases and elements may have used any of our builds. Put on one zero, their energies agreed within 0.13 meV per atom in nine of ten, but about one magnetic run in fifty ended in another state."}, "notes": ["The values with spin–orbit coupling rest on a further run, with no atom moved. All the others leave it out.", "The hull is built from a list of measured and predicted phases of these elements, in the same method. Most of those were relaxed by a learned potential and then loosely by DFT, which in a few left the potential's cell as it was.", "In our tests the cohesive energies of 22 transition metals missed by 0.4 eV per atom on average, and a compound carries its elements' errors in proportion.", "The formation energy leaves out zero-point energy, which matters with so much hydrogen, and in our tests those of compounds rich in N–H bonds lay 0.06 to 0.19 eV per atom below their measured enthalpies.", "The cohesive energy is relative to free atoms, and not to free molecules.", "A label such as N1 counts that element's sites, in the structure's order.", "Our list of phases has no other structure of this formula, so none was compared.", "With spin–orbit coupling a gap in r²SCAN+rVV10 is usually too narrow, so it needn't be nearer the real one than the gap without."], "caution": "Some of these results are doubtful; see the notes after them.", "structure": {"cell": {"a": 9.55, "b": 8.334, "c": 12.662, "beta": 102.22}, "sites": [["Pd", "2e", 0.1484, 0.25, 0.2359], ["N", "4f", 0.0016, 0.0772, 0.2515], ["N", "4f", 0.2941, 0.0753, 0.2203], ["H", "4f", 0.0619, 0.55, 0.8218], ["H", "4f", 0.05, 0.5267, 0.2834], ["H", "4f", 0.0647, 0.6109, 0.6989], ["H", "4f", 0.2451, -0.026, 0.1848], ["H", "4f", 0.3519, 0.0436, 0.2947], ["H", "4f", 0.3654, 0.1093, 0.1748], ["I", "2e", 0.1015, 0.25, 0.5496], ["I", "2e", 0.2025, 0.25, 0.9078], ["I", "2e", 0.382, 0.25, 0.5128], ["I", "2e", 0.4822, 0.25, 0.8448], ["I", "2e", 0.6029, 0.25, 0.1033], ["I", "2e", 0.6772, 0.25, 0.3319], ["I", "2e", 0.7908, 0.25, 0.5984], ["I", "2e", 0.9185, 0.25, 0.9591]], "relaxed_in": "r²SCAN+rVV10", "before_relaxation": {"source": "a calculated one from the Materials Project", "space_group": "P2_1/m", "cell": {"a": 9.635, "b": 8.697, "c": 13.221, "beta": 100.97}, "sites": [["Pd", "2e", 0.1543, 0.25, 0.2361], ["N", "4f", 0.0123, 0.0724, 0.2476], ["N", "4f", 0.3028, 0.0835, 0.2256], ["H", "4f", 0.0297, 0.5253, 0.8227], ["H", "4f", 0.0631, 0.5151, 0.2928], ["H", "4f", 0.0717, 0.6054, 0.719], ["H", "4f", 0.2621, 0.0049, 0.1703], ["H", "4f", 0.3289, 0.0278, 0.2953], ["H", "4f", 0.3948, 0.1247, 0.2066], ["I", "2e", 0.1049, 0.25, 0.5544], ["I", "2e", 0.2077, 0.25, 0.9102], ["I", "2e", 0.3909, 0.25, 0.5289], ["I", "2e", 0.4988, 0.25, 0.8687], ["I", "2e", 0.6111, 0.25, 0.1174], ["I", "2e", 0.6925, 0.25, 0.3374], ["I", "2e", 0.7893, 0.25, 0.5929], ["I", "2e", 0.9184, 0.25, 0.9554]]}}, "values": {"formation_energy_eV_per_atom": -0.343, "energy_above_hull_meV_per_atom": 58, "cohesive_energy_eV_per_atom": 2.87, "band_gap_eV": 1.45, "gap_is_direct": false, "least_direct_gap_eV": 1.62, "density_g_per_cm3": 4.01, "volume_Å3_per_atom": 19.7, "magnetic_order": "none", "formation_energy_with_spin_orbit_eV_per_atom": -0.34, "band_gap_with_spin_orbit_eV": 1.29, "least_direct_gap_with_spin_orbit_eV": 1.48, "dimensions_of_bonding": 0, "is_polar": false, "nearest_neighbours_Å": {"N–H": 1.02, "Pd–N": 2.05, "H–I": 2.66, "I–I": 2.81}, "neighbours": {"Pd": "4 N at 2.05 Å [PdN₄ square]", "N1 and N2": "3 H at 1.02 Å and 1 Pd at 2.05 Å", "H1, H3, H4 and H6": "1 N at 1.02 Å, facing 1 I at 2.82 to 2.94 Å (N–H···I 132 to 165°)", "H2": "1 N at 1.02 Å, facing 1 I at 2.66 Å (N–H···I 166°)", "H5": "1 N at 1.02 Å, facing 1 I at 3.21 Å (N–H···I 126°, beyond van der Waals contact)", "I1 and I5": "2 I (1 at 2.81 to 2.83 and 1 at 3.16 to 3.23 Å) (174 to 178° apart)", "I2": "2 I at 2.92 and 2.94 Å (177° apart)", "I3": "1 I at 2.81 Å", "I4": "2 I at 2.94 and 3.23 Å (83° apart)", "I6": "2 H at 2.82 Å (bonded to other atoms) and 2 I at 2.83 and 3.32 Å (I–I–I 176°)", "I7": "2 H at 2.66 Å (bonded to other atoms) and 2 I at 3.16 and 3.32 Å (I–I–I 85°)", "I8": "2 H at 2.84 Å (bonded to other atoms) and 1 I at 2.92 Å"}, "lowest_mixture_of_other_formulas": [{"formula": "(NH4)2PdI6", "space_group": "P2_1/c", "share_of_atoms": 0.68, "formation_energy_eV_per_atom": -0.408, "structure_is_by_analogy": true}, {"formula": "NH4I3", "space_group": "Pnma", "share_of_atoms": 0.16, "formation_energy_eV_per_atom": -0.387, "structure_is_from": "the Materials Project"}, {"formula": "NH4I", "space_group": "P4/nmm", "share_of_atoms": 0.12, "formation_energy_eV_per_atom": -0.499, "structure_is_from": "the Materials Project"}, {"formula": "N2", "space_group": "P4_2/mnm", "share_of_atoms": 0.04, "formation_energy_eV_per_atom": -0.047, "structure_is_from": "the Materials Project"}], "energy_above_that_mixture_meV_per_atom": 58}, "notes_on_the_results": {"notes": ["DFT reaches this structure both by itself and after a learned potential has taken the relaxation's first steps. No distortion of lower symmetry was looked for, except any that an order of spins or orbitals brings, so the crystal may be unstable against one.", "The strongest bonds, judged by their lengths, form separate PdN₄H₁₂, I₅ and I₃ groups, and the shortest contact between those is H–I at 2.66 Å. Between atoms other than H it is I–I at 3.32 Å.", "The formation energy is relative to fcc Pd (ferromagnetic in r²SCAN+rVV10, unlike the real metal; the moments lower that metal by about 10 meV per Pd atom), N₂ molecules, H₂ molecules and solid I₂.", "No moments survive from a start with parallel spins.", "The band gap is indirect, from the zone-boundary point k = (0, 0.5, 0.5) to the zone-boundary point k = (0.5, 0, −0.5). The least direct gap lies at a point near k = (0.53, 0, −0.3). Here k is in the reciprocal axes of the conventional cell.", "Its band edges weren't searched for again with spin–orbit coupling, so its gap with that may be too wide.", "In our tests on crystals of molecules, so narrow a gap in r²SCAN+rVV10 was typically 25 to 40% narrower than HSE06's."]}, "run_times": {"relaxation_and_ground_state": ["The learned potential PET-MAD, first guess at the structure, which DFT may not use (50 atoms): 44 s on 4 vCPUs (AMD EPYC).", "r²SCAN+rVV10 single point, 2 runs (50 atoms): 44 s (8 k-points) and 57 s (12 k-points, spin-polarised) on 4 vCPUs (Intel Xeon).", "r²SCAN+rVV10 single point (50 atoms, 12 k-points, spin-polarised): 4 s on one H100 GPU.", "r²SCAN+rVV10 relaxation, 2 runs (50 atoms): 7 s (8 k-points, 12 steps) and 10 s (12 k-points, 16 steps) on one H100 GPU.", "r²SCAN+rVV10 relaxation, 2 runs (50 atoms): 89 s (8 k-points, 13 steps) and 3.0 min (48 k-points, 11 steps) on 16 vCPUs (Intel Xeon).", "r²SCAN+rVV10 relaxation, 2 runs (50 atoms, 12 k-points): 3.1 min (12 steps) and 5.2 min (15 steps) on 4 vCPUs (Intel Xeon).", "r²SCAN+rVV10 single point with band energies (50 atoms, 12 k-points, bands at 51 k-points): 4 s on one H100 GPU.", "r²SCAN+rVV10 single point with band energies (50 atoms, 12 k-points, bands at 33 k-points): 80 s on 16 vCPUs (Intel Xeon).", "r²SCAN+rVV10+SOC single point with band energies (50 atoms, 8 k-points, bands at 14 k-points): 63 s on 16 vCPUs (Intel Xeon).", "Together these used 2.6 vCPU-hours and 24 s of an H100."]}}